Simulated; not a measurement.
{"formula": "C16H8O8Th", "space_group": "C2/c", "property": "effective masses", "method": {"name": "r²SCAN+rVV10 without spin–orbit coupling or phonons, as the bare bands' conductivity masses, averaged over each edge's carriers at 300 K", "program": "The DFT code and BoltzTraP2 26.3.1"}, "notes": ["A carrier's mass is the harmonic mean over directions.", "The distance to the next band is the least at one k-point, among the states within 0.1 eV of the edge.", "In reality an actinide's 5f bands are much changed by spin–orbit coupling and by correlation, which are left out, so the figures for any edge that is made of them are only a rough guide.", "Coordinates of k are in the reciprocal axes of the conventional cell.", "The remaining notes are on the crystal's structure and ground state.", "The gap in r²SCAN+rVV10 is typically 20 to 30% too narrow, by our tests."], "caution": "Some of these results are doubtful; see the notes after them.", "structure": {"cell": {"a": 11.655, "b": 17.941, "c": 9.182, "beta": 115.55}, "sites": [["Th", "4e", 0, 0.0203, 0.25], ["H", "8f", 0.0914, 0.4298, 0.0516], ["H", "8f", 0.1442, 0.4273, 0.5424], ["H", "8f", 0.1272, 0.1651, 0.7731], ["H", "8f", 0.2489, 0.2295, 0.2663], ["C", "8f", 0.0505, 0.4285, 0.1373], ["C", "8f", 0.0801, 0.4272, 0.4149], ["C", "8f", 0.1107, 0.1279, 0.0479], ["C", "8f", 0.1308, 0.431, 0.3021], ["C", "8f", 0.1816, 0.1914, 0.0221], ["C", "8f", 0.1813, 0.2025, 0.8714], ["C", "8f", 0.2306, 0.0551, 0.6404], ["C", "8f", 0.2502, 0.2391, 0.1507], ["O", "8f", 0.0645, 0.079, 0.938], ["O", "8f", 0.1001, 0.1245, 0.1782], ["O", "8f", 0.1587, 0.0689, 0.4942], ["O", "8f", 0.1928, 0.028, 0.739]], "relaxed_in": "r²SCAN+rVV10", "starting_structure": "a measured one from the Crystallography Open Database"}, "values": {"electron_mass_mₑ": 1.5, "electron_masses_by_direction_mₑ": {"at 9° from the normal to the bc plane": 0.93, "along b": 1.7, "at 9° from c": 2.8}, "electron_density_of_states_mass_mₑ": 1.5, "effective_density_of_conduction_states_at_300_K_per_cm3": 4.5e+19, "conduction_bottom_at": "zone-boundary point k = (0, 1, 0)", "distance_to_the_next_conduction_band_eV": 0.13, "hole_mass_mₑ": 3.6, "hole_masses_by_direction_mₑ": {"at 2° from c": 1.3, "along b": 22, "at 2° from the normal to the bc plane": 25}, "hole_density_of_states_mass_mₑ": 4.2, "effective_density_of_valence_states_at_300_K_per_cm3": 2.1e+20, "valence_top_at": "zone-boundary point k = (0, 1, 0)", "distance_to_the_next_valence_band_eV": 0.12}, "ground_state": {"method": "r²SCAN+rVV10", "program": "dft", "energy_above_hull_meV_per_atom": 185, "magnetic_order": "none"}, "notes_on_the_results": {"on_the_method": {"known_error": "We have no test on bands as narrow as its holes', whose masses depend strongly on the functional, and whose real carriers often hop as small polarons."}}, "run_times": {"this_property": ["r²SCAN+rVV10 single point with band energies, 5 runs (66 atoms, 18 k-points): from 29 s (bands at 27 k-points) to 2.0 min (bands at 320 k-points) on 16 vCPUs (AMD EPYC), summing to 6.6 min.", "BoltzTraP2, band interpolation and Boltzmann transport (66 atoms, 11 bands, 321 irreducible k-points): 5 s on 4 vCPUs (AMD EPYC).", "Together these used 1.8 vCPU-hours."]}}